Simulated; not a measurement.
{"formula": "Sr2Pt4Zn3Ge", "space_group": "P-4m2", "property": "electric field gradients and quadrupole couplings", "method": {"name": "r²SCAN", "program": "dft", "known_error": "These runs use's own PAW data, which differ from the ground state's."}, "notes": ["The gradients are for atoms at rest. Vzz is the tensor's principal value of largest size. A coupling is the size of eQVzz/h, for the isotope's tabulated quadrupole moment Q (Stone, IAEA, INDC(NDS)-0833, 2021). A site's number counts its element's sites in the structure's order.", "Spin–orbit coupling is left out, which can move the gradients at and beside Pt. In our tests it moved some heavy elements' by next to nothing, and Bi's in Bi₂Se₃ by over half."], "caution": "Some of these results are doubtful; see the notes after them.", "values": {"sites": {"Sr": {"Vzz_1e21_V_per_m2": -0.58, "asymmetry": 0.06, "isotope": "87Sr", "quadrupole_coupling_size_MHz": 4.28, "highest_NQR_line_MHz": 0.713}, "Pt1": {"Vzz_1e21_V_per_m2": 20.4, "asymmetry": 0.0, "Vzz_axis": "along c"}, "Pt2": {"Vzz_1e21_V_per_m2": 21.7, "asymmetry": 0.0, "Vzz_axis": "along c"}, "Pt3": {"Vzz_1e21_V_per_m2": 12.8, "asymmetry": 0.55, "Vzz_axis": "at right angles to c"}, "Zn1": {"Vzz_1e21_V_per_m2": 2.23, "asymmetry": 0.0, "isotope": "67Zn", "quadrupole_coupling_size_MHz": 6.57, "highest_NQR_line_MHz": 1.97}, "Zn2": {"Vzz_1e21_V_per_m2": -4.61, "asymmetry": 0.04, "isotope": "67Zn", "quadrupole_coupling_size_MHz": 13.6, "highest_NQR_line_MHz": 4.08}, "Ge": {"Vzz_1e21_V_per_m2": -1.48, "asymmetry": 0.0, "isotope": "73Ge", "quadrupole_coupling_size_MHz": 7.01, "highest_NQR_line_MHz": 1.17}}}, "structure": {"cell": {"a": 4.368, "c": 10.224}, "sites": [["Sr", "2g", 0, 0.5, 0.2421], ["Pt", "1a", 0, 0, 0], ["Pt", "1b", 0.5, 0.5, 0], ["Pt", "2g", 0, 0.5, 0.6222], ["Zn", "1c", 0.5, 0.5, 0.5], ["Zn", "2g", 0, 0.5, 0.8704], ["Ge", "1d", 0, 0, 0.5]], "relaxed_in": "r²SCAN", "starting_structure": "a calculated one from the Alexandria database"}, "ground_state": {"method": "r²SCAN", "program": "dft", "energy_above_hull_meV_per_atom": 50, "magnetic_order": "none"}, "notes_on_the_results": {"notes": ["By Löwdin's projections in the DFT code, Pt1's d orbitals hold 9.27 electrons, and dxy + dx²−y² − (dxz + dyz)/2 − dz² is −0.08, with z along the axis of Vzz; Pt2's d orbitals hold 9.27 electrons, and dxy + dx²−y² − (dxz + dyz)/2 − dz² is −0.08, with z along the axis of Vzz; Pt3's d orbitals hold 9.18 electrons, and dxy + dx²−y² − (dxz + dyz)/2 − dz² is −0.08, with z along the axis of Vzz. These counts move charge from anions to cations, so they compare only between sites with like neighbours, and to about 0.03 electron. A positive imbalance makes Vzz more positive, but uneven p orbitals, which aren't counted, often outweigh it.", "The gradient at Pt1, Pt2 and Pt3 is what is left of large parts that cancel.", "At Sr, Zn1, Zn2 and Ge, a coarser mesh of k-points may change the gradient by up to a quarter, or by 0.04 × 10²¹ V/m² where it is small.", "We haven't compared a gradient at Pt1, Pt2 and Pt3 with measurement, so the known error doesn't cover it."]}, "run_times": {"this_property": ["r²SCAN single point with electric field gradients (10 atoms, 2,028 k-points): 4.6 min on 4 vCPUs (Intel Xeon).", "r²SCAN single point with electric field gradients on a coarser k-mesh as a check (10 atoms, 968 k-points): 83 s on 4 vCPUs (Intel Xeon).", "r²SCAN single point (10 atoms, 432 k-points): 40 s on 4 vCPUs (AMD EPYC).", "Together these used 26 vCPU-minutes."]}}